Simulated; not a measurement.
{"formula": "Li2CoSnS4", "space_group": "Pc", "property": "surface energy and band edges", "of": {"face": "(0 1 1)", "terminations": ["S, with Li at 0.09 Å and LiS at 0.45 Å beneath it as cut", "LiS, with CoS at 0.44 Å beneath it as cut"]}, "method": {"name": "r²SCAN on a slab", "program": "dft"}, "notes": ["The cut breaks 6.0 Li–S (2.43 to 2.46 Å) and 3.0 Co–S (2.29 Å) bonds per nm², for the two new faces together.", "The slab's two sides differ, so its energy and stress are their means, and any pair of numbers is in the order of the terminations.", "The slab is bare and stoichiometric. A learned potential (PET-OMat) chose its cut.", "The values leave out spin–orbit coupling.", "The remaining notes are on the crystal's structure and ground state.", "r²SCAN can choose the wrong magnetic order, or give one to a crystal that really has none."], "caution": "Some of these results are doubtful; see the notes after them.", "values": {"mean_surface_energy_J_per_m2": null, "ionisation_energy_eV": null, "electron_affinity_eV": null}, "structure": {"cell": {"a": 6.365, "b": 6.707, "c": 10.184, "beta": 128.68}, "sites": [["Li", "2a", 0, 0.1628, 0], ["Li", "2a", 0.2536, 0.3359, 0.753], ["Co", "2a", 0.5018, 0.1725, 0.5041], ["Sn", "2a", 0.7454, 0.3282, 0.2501], ["S", "2a", 0.1354, 0.1752, 0.4995], ["S", "2a", 0.3767, 0.3169, 0.2607], ["S", "2a", 0.6195, 0.1504, 0.0041], ["S", "2a", 0.8565, 0.3306, 0.7406]], "relaxed_in": "r²SCAN", "starting_structure": "a measured one from the Crystallography Open Database", "slab": {"atoms": 96, "thickness_A": 15.4, "surface_cell": {"a": 6.37, "b": 20.8, "gamma": 90.0}}}, "ground_state": {"method": "r²SCAN", "program": "dft", "energy_above_hull_meV_per_atom": 0, "magnetic_order": "antiferromagnetic"}, "notes_on_the_results": {"notes": ["As cut, the slab has an electric field inside, from a polar cut or from charge that passes between its sides, and it wasn't relaxed. Another termination of this face needn't have one. Such a field tilts a slab's levels, and makes its energy depend on its thickness. So its figures are unreliable, and none is given as a value.", "The remaining notes are on the crystal's structure and ground state.", "Without a U, the gap in r²SCAN of a compound with moments on an open d shell can be several times too narrow."], "on_the_method": {"known_error": "None applies, since it gives no value."}}, "run_times": {"this_property": ["The learned potential PET-OMat, first guess at the structure, which DFT may not use (32 atoms): 12 s on 4 vCPUs (AMD EPYC).", "The learned potential PET-OMat, screening and relaxations of candidate slabs, 4 runs: from 85 s (at most 96 atoms, 1 face) to 6.2 min (at most 200 atoms, 6 faces) on 16 vCPUs, summing to 15 min.", "r²SCAN single point, 25 runs (spin-polarised): from 30 s (32 atoms, 20 k-points) to 27 min (64 atoms, 81 k-points, cell with vacuum) on 16 vCPUs, summing to 2.9 h.", "r²SCAN relaxation in a fixed cell, 10 runs (spin-polarised, cell with vacuum): from 2.0 min (32 atoms, 9 k-points, 6 steps) to 14 min (64 atoms, 36 k-points, 4 steps) on 16 vCPUs (Intel Xeon), summing to 61 min.", "r²SCAN single point with band energies, 4 runs (spin-polarised): from 21 s (32 atoms, 12 k-points, bands at 1 k-point) to 12 min (96 atoms, 10 k-points, bands at 11 k-points, cell with vacuum) on 16 vCPUs, summing to 32 min.", "HSE06 single point with band energies (32 atoms, 12 k-points, bands at 4 k-points, spin-polarised): 1.8 min on 32 vCPUs (Intel Xeon).", "HSE06 single point, 4 runs (spin-polarised, cell with vacuum): from 5.3 min (64 atoms, 2 k-points) to 15 min (64 atoms, 3 k-points) on 16 vCPUs (Intel Xeon), summing to 38 min.", "Together these used 87 vCPU-hours.", "These runs were for 5 cuts of its faces together."]}}